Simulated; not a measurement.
{"formula": "Cd2ZnTe3", "space_group": "Cc", "property": "point defect", "of": {"defect": "Li on Zn's site"}, "method": {"name": "r²SCAN+rVV10 supercell at one k-point, searched from several starting structures in PBEsol, corrected for its size, and set against HSE06's band edges", "program": "VASP 6.6.1, with our DFT code for the band edges and the permittivity, and pydefect 0.10.1 for the correction", "known_error": "Twenty-four acceptors' levels were 0.26 eV from measured ones on average, and mostly too deep; formation energies were 0.5 eV off for Schottky and Frenkel pairs, nearly all in halides, and a like calculation of neutral oxygen vacancies was 0.8 eV off."}, "notes": ["Charges from +1 to −1 were calculated, in a supercell of 48 atoms whose images lie 11.9 Å apart. There, at one mean-value k-point, away from Γ, VASP relaxed eight defect structures with PBEsol, and then, with r²SCAN+rVV10, the best at each charge that the defect held. A relaxation stops, often at its first step in the second functional, once it is predicted to gain under 4 meV more in the first or 8 meV in the second, and that gain is counted. One that runs out of steps may have up to 50 meV left. The size correction (after Kumagai and Oba) uses a static permittivity of 10.5 to 10.6 by axis.", "Only the nearest neighbours are listed, so longer bonds may be left out.", "The remaining notes are on the crystal's structure and ground state.", "The gap in r²SCAN+rVV10 is typically 20 to 30% too narrow, by our tests.", "With spin–orbit coupling a gap in r²SCAN+rVV10 is usually too narrow, so it needn't be nearer the real one than the gap without."], "structure": {"cell": {"a": 7.791, "b": 13.542, "c": 7.771, "beta": 109.16}, "sites": [["Cd", "4a", 0, 0.0845, 0], ["Cd", "4a", 0.0022, 0.2542, 0.4994], ["Zn", "4a", 0.0006, 0.4203, 0.9987], ["Te", "4a", 0.1166, 0.4253, 0.3602], ["Te", "4a", 0.1208, 0.2601, 0.8823], ["Te", "4a", 0.1423, 0.0843, 0.3832]], "relaxed_in": "r²SCAN+rVV10", "starting_structure": "a calculated one from the Alexandria database"}, "values": {"host_band_gap_eV": 1.76, "stable_charges": [0, -1], "transition_levels": [{"charges": "0/-1", "above_valence_band_eV": 0.05, "below_conduction_band_eV": 1.71, "kind": "shallow acceptor"}], "formation_energy_with_fermi_level_at_valence_band_top_eV": {"0": 0.92, "-1": 0.98}, "formation_energy_with_fermi_level_in_mid_gap_eV": 0.1, "growth_for_these_energies": {"favours_the_defect": "most", "chemical_potentials_from_elements_at_0_K_eV": {"Li": -1.77, "Zn": -1.07}, "in_equilibrium_with": ["elemental Te", "solid ZnTe from the Materials Project", "solid Li₂Te from the Materials Project"]}}, "ground_state": {"method": "r²SCAN+rVV10", "program": "our DFT code", "energy_above_hull_meV_per_atom": 4, "magnetic_order": "none"}, "notes_on_the_results": {"notes": ["Aligned by the mean electrostatic potential, HSE06's valence-band top lies 0.23 eV below r²SCAN+rVV10's, and its conduction-band bottom 0.20 eV above r²SCAN+rVV10's, whose gap is 1.33 eV with the supercell's settings. These values leave out spin–orbit coupling, which narrows the ground state's gap by 0.26 eV. Unless it is said below, a deep level stays put while those edges move, so its depth changes by that edge's shift.", "The level (0/−1) is shallow: no deeper state of its hole was found by a search that began in PBEsol, and a hydrogen-like model with a calculated band mass of 0.44 free-electron masses binds it by roughly 0.054 eV.", "At a charge of −1, it has 4 Te at 2.67 Å, where Zn had 4 Te at 2.64 Å.", "These energies put the crystal 4 meV per atom above its competing phases of other formulas, which is within the functional's error, so it is taken as level with them, which narrows the chemical potentials' range or fixes them.", "With the Fermi level less than 0.78 eV below the conduction-band bottom its energy is below zero, so it would form until it had pushed the Fermi level back."]}, "run_times": {"this_property": ["Our DFT code, r²SCAN single point, 2 runs (12 atoms): 16 s (3×3×3 k-mesh) and 49 s (108 k-points) on 4 vCPUs (AMD EPYC).", "Our DFT code, r²SCAN single point with band energies (12 atoms, 3×3×3 k-mesh, bands at 80 k-points): 20 s on 16 vCPUs (AMD EPYC).", "Our DFT code, r²SCAN single point with band energies, 2 runs (12 atoms): 19 s (3×3×3 k-mesh, bands at 5 k-points) and 30 s (60 k-points, bands at 4 k-points) on 4 vCPUs.", "Our DFT code, HSE06 single point (12 atoms, 36 k-points): 2.8 min on 16 vCPUs (AMD EPYC).", "Our DFT code, r²SCAN DFPT Γ-point phonons, permittivity and Born charges with their ground state (12 atoms, 4×4×4 k-mesh, 6×6×6 k-mesh for the density and further k-points of its own for the field's response): 3.5 min on 16 vCPUs (AMD EPYC).", "pydefect, finite-size charge corrections, 7 runs: 2 s each on 4 vCPUs (AMD EPYC), summing to 14 s.", "Its runs, timed or not, include those on the perfect crystal, and any on an element, but not those behind its hull of competing phases."]}}